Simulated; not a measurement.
{"formula": "RbZnBe3F9", "space_group": "P-6c2", "property": "point defect", "of": {"defect": "Al on Be's site"}, "method": {"name": "HSE06 supercell at one k-point, with the atoms held where r²SCAN left them after a search in PBEsol, and corrected for its size", "program": "VASP 6.6.1, with our DFT code for the band gap and the permittivities, and pydefect 0.10.1 for the correction"}, "notes": ["Charges from +1 to −1 were calculated, in a supercell of 84 atoms whose images lie 9.7 Å apart. There, at one mean-value k-point, away from Γ, VASP relaxed 13 defect structures with PBEsol, and then, with r²SCAN, the best at each charge that the defect held. A relaxation stops, often at its first step in the second functional, once it is predicted to gain under 4 meV more in the first or 8 meV in the second, and that gain is counted. One that runs out of steps may have up to 50 meV left. The size correction (after Kumagai and Oba) uses a static permittivity of 4.3 to 5.1 by axis.", "Only the nearest neighbours are listed, so longer bonds may be left out.", "The remaining notes are on the crystal's structure and ground state.", "The gap of a halide in r²SCAN is typically 25 to 35% too narrow, by our tests."], "caution": "Some of these results are doubtful; see the notes after them.", "values": {"host_band_gap_eV": 8.8, "stable_charges": [1, -1], "transition_levels": [{"charges": "+1/-1", "above_valence_band_eV": 6.57, "below_conduction_band_eV": 2.23}]}, "structure": {"cell": {"a": 6.675, "c": 9.674}, "sites": [["Rb", "2a", 0, 0, 0], ["Zn", "2c", "1/3", "2/3", 0], ["Be", "6k", 0.4561, 0.0559, 0.25], ["F", "6k", 0.4249, 0.2766, 0.25], ["F", "12l", 0.0817, 0.4213, 0.1192]], "relaxed_in": "r²SCAN", "starting_structure": "a calculated one from the Materials Project"}, "ground_state": {"method": "r²SCAN", "program": "our DFT code", "energy_above_hull_meV_per_atom": 0, "magnetic_order": "none"}, "notes_on_the_results": {"notes": ["VASP then ran HSE06 on three of the defect's structures and on the perfect cell, with the atoms held. Those are the states that were stable in r²SCAN or might become so, and the hybrid hasn't tested any other charge. The valence-band top is the perfect cell's highest level, moved by r²SCAN's step from its k-point to the true top, and the gap of 8.8 eV is HSE06's by our DFT code.", "As the Fermi level rises through the gap, the defect's charge goes from +1 to −1. (+1/−1) lies 6.57 eV above the valence-band top and 2.23 eV below the conduction-band bottom. It takes more than one electron at once (negative U), and there the charge 0 lies 0.52 eV higher.", "Counting from the valence-band top, the study from r²SCAN's energies, in the same gap, has (+1/−1) at 6.57 eV.", "At a charge of +1, it has 5 F at 1.68 to 1.94 Å, where Be had 4 F at 1.53 to 1.59 Å, and lies 0.5 Å off the site, and one F atom has moved 1.0 Å towards the defect's site. At a charge of −1, it has 4 F at 1.76 to 1.98 Å, where Be had 4 F at 1.53 to 1.59 Å, and lies 0.6 Å off the site, and one F atom has moved 2.1 Å off its site.", "HSE06 often makes so wide a gap too narrow, by a few tenths of an eV or, in the widest, by over 2 eV, so levels may lie further from one edge or both than is given, and one just inside the true gap may be missed."], "on_the_method": {"known_error": "Twenty donors' levels were 0.13 eV from measured ones on average, but the eight deeper than 0.1 eV were 0.3 off and the worst 1.2."}}, "run_times": {"this_property": ["Our DFT code, r²SCAN single point (28 atoms, 48 k-points): 18 s on 4 vCPUs (Intel Xeon).", "Our DFT code, HSE06 single point with band energies (28 atoms, 18 k-points, bands at 1 k-point): 59 s on 16 vCPUs (Intel Xeon).", "Our DFT code, r²SCAN single point with band energies (28 atoms, 75 k-points, bands at 4 k-points): 26 s on 4 vCPUs (Intel Xeon).", "Our DFT code, r²SCAN DFPT Γ-point phonons, permittivity and Born charges with their ground state (28 atoms, 48 k-points, further k-points of its own for the field's response): 1.8 min on 16 vCPUs (Intel Xeon).", "pydefect, finite-size charge corrections, 13 runs: 2 to 4 s each on 4 vCPUs, summing to 37 s.", "Its runs, timed or not, include those on the perfect crystal, and the semilocal search for the defect's structures."]}}